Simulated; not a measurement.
{"fragment": "RuO2", "formula": "RuO2", "face": "Ru(0001)", "about": "Part of a network of reactions for the thermal atomic layer deposition of Ru on itself. The slab was cut from the crystal at rev-vdW-DF2's lattice (a = 2.711, c = 4.276 Å), and is 6.4 Å thick, with its lowest 50% of atoms held. In rev-vdW-DF2's tests of this slab with Cl, CO and an adatom, a finer k-mesh than the energies' moved an energy of adsorption by up to 0.01 eV (0.5%), a wider cell (where the site was the same) by 0.01 eV (0.6%), and more held layers by 0.07 eV (3.3%), where the percentages are of those energies' mean size.", "method": "Plane-wave PAW DFT. rev-vdW-DF2 made the structures and vibrations, from starts that learned potentials proposed, and r²SCAN+rVV10, optB88-vdW and RPBE are single points on those structures. optB88-vdW is close kin to rev-vdW-DF2, so their agreement shows little, and RPBE has no dispersion, so it binds large fragments too weakly. A star marks what is adsorbed. Each fragment is alone in its cell on a clean face, where a film that grows is crowded and rough. Energies are electronic, with no zero-point energy unless they say so. The slab is Ru64, with its lowest 32 atoms held, in a cell of 1.02 nm² by 22.5 Å, with a dipole correction. Its k-mesh is 2×2 shifted for structures and 3×3 shifted for energies, which are extrapolated from a Gaussian smearing of 0.2 eV. Each energy had a search for lower electronic states. rev-vdW-DF2's also tested for a magnet, and the other methods have spin only where it found one. Free molecules and solids were relaxed in rev-vdW-DF2 too, in cells and meshes of their own, and each method has one cutoff for them and the slab. Atoms count as bonded within 1.22 times the sum of their covalent radii plus 0.1 Å, and hollows of different stacking aren't told apart. Wavenumbers are with the slab held still, so by the reduced mass the stretch of a bond to one of its atoms is too low, by up to about half where that atom is much the lighter.", "search": "The learned potential PET-MAD relaxed 48 starts, which were made by docking it at random sites. It then tried 32 changes to the lowest. Another learned potential relaxed 48 more starts. DFT relaxed 5 of the proposed structures.", "known_errors": ["Against 9 binding energies of H, O and small molecules on Ru, Rh and Ir, derived from measurements, the mean absolute error was 0.33 eV (29% of the mean size) in rev-vdW-DF2, 0.49 (43%) in r²SCAN+rVV10, 0.33 (29%) in optB88-vdW and 0.29 (25%) in RPBE. In rev-vdW-DF2, all of them were too strong. RPBE's error is mostly that of NH₃ and two alkanes, which it binds too weakly or not at all. In rev-vdW-DF2, 7 differences between them of over 0.2 eV (0.61 on average) were 25% off, and 100% had the right sign. So rev-vdW-DF2 missed our pass mark (0.2 eV and 25%, with differences under 50% off and 85% right in sign). Trends between faces are barely tested. No measured case had a halogen, a precursor or a large ligand, or was on Mo or a compound.", "In all 26 whole reactions that were checked against tabulated enthalpies (of metal halides, carbonyls and RuO₄), all four methods put the way from the gaseous precursor to the film too far uphill, by a mean 1.6 to 1.9 eV a molecule (47% to 57% of the mean size). Their spread doesn't show this error, and how it's shared among the steps is unknown.", "A random 75 early fragments were searched again, about three times as hard and from another seed. In rev-vdW-DF2 that found a state over 0.1 eV lower (3% of a mean formation energy) in 6 of them, by at most 0.8 eV. The larger ones among them had had about 50 to 65 starts on PET-MAD, where later ones have 112."], "adsorption_energy_eV": {"reaction": "RuO2(g) → RuO2*", "rev-vdW-DF2": -5.03, "r²SCAN+rVV10": -5.51, "optB88-vdW": -4.96, "RPBE": -3.54, "range": "1.97 eV, 41% of their mean size (0.55 eV without RPBE)", "signs": "agree"}, "formation_energy_eV": {"reaction": "Ru(solid) + 2 H2O(g) → RuO2* + 2 H2(g)", "rev-vdW-DF2": 1.0, "r²SCAN+rVV10": 0.99, "optB88-vdW": 0.81, "RPBE": 1.74, "range": "0.93 eV, 82% of their mean size (0.19 eV without RPBE)", "signs": "agree"}, "desorption": {"about": "Whole, by detailed balance with an ideal gas, assuming that every collision sticks with no barrier, on 15 sites a nm². It may react sooner. The adsorbate's atoms vibrate harmonically on a rigid slab, with imaginary modes and those under 50 cm⁻¹ raised to that, which understates the entropy of what is loosely bound.", "°C": [200, 300, 400], "rev-vdW-DF2_zero_point_change_on_adsorbing_eV": 0.04, "free_energy_of_adsorption_at_10_Pa_eV": {"rev-vdW-DF2": [-3.63, -3.35, -3.08], "r²SCAN+rVV10": [-4.11, -3.83, -3.55], "optB88-vdW": [-3.56, -3.28, -3.0], "RPBE": [-2.14, -1.86, -1.58]}, "log10_rate_constant_per_s": {"rev-vdW-DF2": [-34.9, -25.7, -19.3], "r²SCAN+rVV10": [-39.9, -29.9, -22.8], "optB88-vdW": [-34.1, -25.0, -18.7], "RPBE": [-18.9, -12.5, -8.1], "range": [21.0, 17.4, 14.7], "range_without_RPBE": [5.8, 4.9, 4.1]}}, "in_rev-vdW-DF2": {"bonded": "Ru to 3 Ru; O to 2 Ru (×2)", "bonds_to_the_slab_Å": {"Ru1–Ru(s)": [2.3, 2.5, 2.5], "O2–Ru(s)": [2.03, 2.1], "O3–Ru(s)": [2.03, 2.1]}, "own_bonds_Å": {"Ru1–O2": 2.01, "Ru1–O3": 2.01}, "bader_charge_e": -1.21, "bader_charges_e": {"Ru1": 0.56, "O2": -0.89, "O3": -0.89}, "work_function_eV": {"clean": 5.3, "with_it": 5.11}, "d_band_centre_of_the_bonded_atoms_when_clean_eV": -1.46, "largest_move_of_a_slab_atom_Å": 0.22, "wavenumbers_cm-1": "136 139 214 255 258 365 373 479 498", "poses_and_their_eV_above_it_on_the_structures_mesh": [["Ru to 3 Ru; O to 2 Ru (×2)", 0.0], ["Ru to 4 Ru; O to 1 Ru (×2)", 0.06], ["Ru to 3 Ru; O to 1 Ru", 0.13], ["Ru to 3 Ru; O to 2 Ru; O to 1 Ru", 0.15], ["Ru to 3 Ru; O to 1 Ru; O to 2 Ru", 0.16]], "structure_Å": "Ru1 0.00 0.00 1.78; O2 -1.01 1.74 1.68; O3 1.01 -1.74 1.68; Ru(s) 1.75 -0.66 0.12; Ru(s) 0.30 1.86 0.13; Ru(s) -1.24 -0.72 -0.02; Ru(s) -2.38 1.74 0.09; Ru(s) 0.32 -2.93 0.09"}, "run_times": ["a search for a fragment's poses with the learned potential PET-MAD (67 atoms): 90 s on 16 vCPUs (AMD EPYC).", "relaxations with a learned potential, and not DFT (67 atoms): 5 s on one shared H100.", "rev-vdW-DF2 relaxation of a slab, 6 runs (64 to 67 atoms): 29 to 95 s each on 16 vCPUs (AMD EPYC).", "rev-vdW-DF2 single point on a slab, with a search for lower electronic states, 4 runs (64 to 67 atoms): 16 to 310 s each on 16 vCPUs (AMD EPYC).", "r²SCAN+rVV10 single point on a slab, with a search for lower electronic states, 2 runs (64 to 67 atoms): 125 to 130 s each on 16 vCPUs (AMD EPYC).", "optB88-vdW single point on a slab, with a search for lower electronic states, 2 runs (64 to 67 atoms): 32 to 67 s each on 16 vCPUs (AMD EPYC).", "RPBE single point on a slab, with a search for lower electronic states, 2 runs (64 to 67 atoms): 24 to 41 s each on 16 vCPUs (AMD EPYC).", "rev-vdW-DF2 force constants of an adsorbate by finite differences in the DFT code (67 atoms): 251 s on 16 vCPUs (AMD EPYC)."]}